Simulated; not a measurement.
{"formula": "NiWO4", "space_group": "P2/c", "property": "the electronic and static permittivities, Born charges and optical vibrations at Γ", "method": {"name": "the dielectric response, starting from the crystal as relaxed in PBE", "program": "our DFT code", "run_in": "PBE", "as_run": ["Our DFT code calculated the response to a field and the vibrations at Γ by perturbation theory in PBE, for the relaxed crystal, in its magnetic order."], "by_quantity": ["birefringence: PBE, of the electrons alone, at long wavelengths; in size", "refractive index: PBE, of the electrons alone, at long wavelengths"], "in_general": "Perturbation theory gives the electronic permittivity and, except in most magnets, the Born charges. Where it can't take the ground state's functional, another stands in. Harmonic vibrations give the ions' part. Against measurements, r²SCAN's electronic permittivity was typically 5% off (HSE06's 2%), at worst 31% high or 66% low, and the top frequency 3%. Across 120 crystals, r²SCAN's static permittivity was typically 4% off below 20, and 21% above. Our DFT code gives the electrons' response and force constants. A repeat uses VASP. Our own scripts take slopes where runs give only forces or Berry phases, impose symmetry and sum rules, find the modes, and apply Gonze and Lee's formulas.", "caveats": ["In our tests r²SCAN's ε∞ was 7% above measurement in GaAs, but 29% in Cu₂O, whose band edge has d states."]}, "notes": ["Our DFT code calculated the response to a field and the vibrations at Γ by perturbation theory in PBE, for the relaxed crystal, in its magnetic order."], "caution": "Some of these results are doubtful; see the notes after them.", "structure": {"cell": {"a": 4.613, "b": 5.713, "c": 4.951, "beta": 90.04}, "sites": [["Ni", "2e", 0, 0.1544, 0.25], ["W", "2f", 0.5, 0.6783, 0.25], ["O", "4g", 0.2403, 0.1229, 0.5952], ["O", "4g", 0.2797, 0.3902, 0.0692]], "relaxed_in": "PBE", "starting_structure": "a measured one from the Crystallography Open Database"}, "values": {"electronic_permittivity": 8.3, "static_permittivity": 20.1, "refractive_index": 2.881, "birefringence": 0.192, "lowest_optical_vibration_at_Γ_in_cm⁻¹": 92, "highest_vibration_at_Γ_without_the_longitudinal_shift_in_cm⁻¹": 815, "highest_vibration_at_Γ_with_the_longitudinal_shift_in_cm⁻¹": 817}, "notes_on_the_results": {"notes": ["Electronic permittivity ε∞, with the ions held: 7.88 along b, and from 8.03 to 8.99 in the plane of a and c, with a mean of 8.30. Well below the gap and above the vibrations, the mean gives a refractive index of 2.881, and the birefringence is 0.192. In PBE, whose gaps are usually too narrow, the least direct gap is only 1.23 eV, so the index and the figures that follow from it may be too large. In our tests r²SCAN's ε∞ was 7% above measurement in GaAs, but 29% in Cu₂O, whose band edge has d states.", "Born charges in e, as means over directions: Ni +2.47 (principal values +2.14, +2.35 and +2.92), W +6.92 (principal values +5.97, +6.65 and +8.15), O1 −2.21 (principal values −4.40, −1.41 and −0.81), O2 −2.49 (principal values −3.99, −2.51 and −0.96).", "Static permittivity, with the ions free and the cell held: 17.4 along b, and from 17.9 to 25.2 in the plane of a and c, with a mean of 20.1. Of the 11.8 that the ions add to the mean, 2.20 comes from the vibration at 249 cm⁻¹ (kinetic energy 75% O, 13% W and 11% Ni), 1.70 from that at 312 cm⁻¹ (83% O and 15% W) and 1.35 from that at 521 cm⁻¹ (88% O and 11% W). The lowest vibration that adds 0.1 or more is at 172 cm⁻¹ (49% Ni, 26% W and 25% O), and adds 0.61. The polar vibrations' mean frequency, weighted by what each adds and taken over inverse squares, is 280 cm⁻¹.", "Optical vibrations at Γ, without the longitudinal shift, run from 92 to 815 cm⁻¹, and number 33. The lowest one's kinetic energy is 88% W, and the highest one's 97% O. With the field that a long polar wave brings, the highest frequency in any direction is 817 cm⁻¹."], "on_the_method": {"caveats": ["In PBE, whose gaps are usually too narrow, the least direct gap is only 1.23 eV, so the index and the figures that follow from it may be too large."]}}, "run_times": {"this_calculation": ["Our DFT code, PBE DFPT Γ-point phonons, permittivity and Born charges with their ground state (24 atoms, 90 k-points, 360-point k-mesh for the field's response in a reduced basis, spin-polarised): 40 min on 16 vCPUs (AMD EPYC)."]}}